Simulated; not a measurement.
{"formula": "Li2ScPaTe4", "space_group": "P2/m", "property": "orbital make-up of the electronic states", "method": {"name": "r²SCAN+rVV10, with Löwdin's projections of the states", "program": "our DFT code", "known_error": "In our tests on 61 crystals, our DFT code and VASP agreed within 0.05 eV on a centre and 1 point on a share nine times in ten, but another choice of orbitals often changes a share by 10 to 60% of itself, and typically moves a centre by 0.1 eV, or by 0.3 for an early metal's d and 0.7 for a metal's p."}, "notes": ["Our DFT code projects the states on free atoms' orbitals, made orthogonal by Löwdin's method, and our own script averages over energy, so counts and shares are approximate.", "A shell's centre is the mean energy of the middle 80% of its filled states, over all its element's atoms, and its marks are the means around their 10% and 90% points. Its count includes its share of the bonds, so a formally empty shell has one too.", "Energies are from the Fermi level, and states are counted down to −12 eV, or −17 for Sc 3d, Pa 6d, Te 5s and Te 5p. A shell may have gaps between its marks, so its centre is a mean and needn't be a level. Weight in a distant band can pull a mark far out, and the centre too.", "In reality the 5f states of Pa are much changed by spin–orbit coupling and by correlation, which are left out, so their figures are only a rough guide.", "Densities of states are of both spins, and are converged to about 5%, except beside narrow peaks and in dips. Those at the Fermi level are averaged over about 0.1 eV, so beside a steep edge they take in its tail.", "The rest of the states lies in shells that aren't named, such as most elements' outer s, or in no orbital, as between the atoms. Most metals' empty p shells aren't projected on, so their neighbours' counts and shares take in part of that weight.", "The d shells of Sc and Pa are wide enough to take in part of the neighbours' states, so their weight in the filled states and at the Fermi level can be too high.", "These states are calculated without spin–orbit coupling, which would split Te 5p.", "The remaining notes are on the crystal's structure and ground state.", "Few compounds of Pa have been made, so a missing competing phase is likelier than usual.", "A partly filled 5f shell has several states in r²SCAN, and a calculation can end in one that is up to 0.1 eV per atom above the lowest, with another gap and another ranking of the magnetic orders. In our tests, r²SCAN's volumes for metals with moments on uranium, plutonium or americium ran from 6% too small to 15% too large.", "The ground state's moments on protactinium are the spins alone, without the orbital moments that spin–orbit coupling brings. The real moments on protactinium, and their order, may be quite different, and in many such metals they vanish.", "DFT can miss strong correlation in the 5f bands of protactinium, so the real states at the Fermi level may be quite different.", "r²SCAN+rVV10 can give a metal moments that are too large, or that the real one lacks, and can choose the wrong order."], "values": {"filled_shells": {"Sc 3d": {"electrons_per_atom": 1.7, "centre_eV": -2.85, "lower_mark_eV": null, "upper_mark_eV": -0.2}, "Pa 6d": {"electrons_per_atom": 2.7, "centre_eV": null, "lower_mark_eV": null, "upper_mark_eV": -0.9}, "Pa 5f": {"electrons_per_atom": 1.9, "centre_eV": -0.98, "lower_mark_eV": -3.2, "upper_mark_eV": -0.1}, "Te 5s": {"electrons_per_atom": 1.7, "centre_eV": -11.7, "lower_mark_eV": -12.2, "upper_mark_eV": -10.4}, "Te 5p": {"electrons_per_atom": 4.7, "centre_eV": -3.34, "lower_mark_eV": -4.8, "upper_mark_eV": -2.1}}, "states_at_the_fermi_level_per_eV_per_atom": 0.33, "mean_states_per_eV_per_atom_in_ranges_from_the_fermi_level": {"−1.5 to 0 eV": 0.17, "−0.3 to 0 eV": 0.45, "0 to 0.3 eV": 0.36, "0 to 1.5 eV": 1.18}, "shares_at_the_fermi_level_percent": {"Pa 5f": 51, "Sc 3d": 29, "Pa 6d": 11, "Te 5p": 6, "the rest": 4}, "states_at_the_fermi_level_per_eV_per_atom_of_its_element": {"Sc 3d": 0.77, "Pa 6d": 0.28, "Pa 5f": 1.35, "Te 5s": 0.003, "Te 5p": 0.038}}, "structure": {"cell": {"a": 7.354, "b": 4.17, "c": 7.486, "beta": 108.36}, "sites": [["Li", "1a", 0, 0, 0], ["Li", "1e", 0.5, 0.5, 0], ["Sc", "1f", 0, 0.5, 0.5], ["Pa", "1g", 0.5, 0, 0.5], ["Te", "2m", 0.2371, 0, 0.7489], ["Te", "2n", 0.2336, 0.5, 0.2395]], "relaxed_in": "r²SCAN+rVV10", "starting_structure": "a calculated one from the Alexandria database"}, "ground_state": {"method": "r²SCAN+rVV10", "program": "our DFT code", "energy_above_hull_meV_per_atom": 37, "magnetic_order": "antiferromagnetic"}, "notes_on_the_results": {"notes": ["Part of Pa 6d lies far down, among the s bands, which pull its lower mark down to −10.9 eV, and can pull its centre too, which comes out at −4.05 eV, so neither is given as a value.", "Part of Sc 3d lies far down, among the s bands, which pull its lower mark down to −7.1 eV, so that isn't given as a value.", "Within 1.5 eV of the Fermi level the density of states, per eV and atom and averaged over about 0.1 eV, is highest (2.23) at the upper end of that range. Unaveraged, it is under 0.002, as in a gap or a very light band, from about −1.37 to −0.47 eV.", "The remaining notes are on the crystal's structure and ground state.", "Spin–orbit coupling takes the ground state's density of states at the Fermi level from 0.33 to 0.42 per eV per atom."]}, "run_times": {"this_property": ["Our DFT code, r²SCAN+rVV10 single point with density of states (16 atoms, 135 k-points, 720-point k-mesh for the density of states, spin-polarised): 96 s on 16 vCPUs (Intel Xeon)."]}}